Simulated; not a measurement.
{"formula": "Y2MnCrO6", "space_group": "P2_1/c", "property": "phonon spectrum", "method": {"name": "harmonic phonons by finite displacements in r²SCAN+U", "program": "The DFT code for the forces and phonopy 4.13 for the interpolation, with our own scripts for the force constants and sums", "known_error": "In our tests of r²SCAN on magnetic insulators, mostly with a U, the highest optical frequency at Γ, without any longitudinal shift, was typically 1% from the measured one and at worst 35% (17 crystals), and the entropy, which lacks the spins' part, up to 22% too low (4)."}, "notes": ["The force constants are from frozen waves at 8 distinct wavevectors, on a superlattice that is at least 10 Å across.", "Its magnetic state has less symmetry than its space group, as has any distortion that comes with it, which can split modes, and where it makes two kinds of one named point, the softer is listed.", "The LO–TO splitting is from Born charges and ε∞ found by perturbation theory with PBEsol+U, on the crystal as relaxed in PBEsol+U, with a U of 2.8 eV on Cr and 3.9 eV on Mn, so the longitudinal modes and the highest frequency are less sure than the rest.", "The optical frequencies at Γ are without the shift of the longitudinal modes.", "The sums over the modes are given whether or not the crystal survives to each temperature, and leave out anharmonicity, thermal expansion and the spins' part.", "An instability between the calculated wavevectors could be missed, as could a weak one to a uniform strain.", "The Debye temperature is that of a Debye spectrum with the same mean frequency, and can lie far from the usual one, which rests on the sound waves.", "The dispersion's lines are in the reciprocal axes of the conventional cell, and run from Γ up to the wave that doubles the primitive cell. A point with * is interpolated, which is least sure for the lowest branches, and can make a real mode imaginary. At ζ = 0 the longitudinal modes have their shift for that direction.", "Wavevectors q are in the reciprocal axes of the conventional cell.", "The remaining notes are on the crystal's structure and ground state.", "In our tests on oxides, the gap in r²SCAN with a U missed measured ones by 0.5 eV on average, and was about as often too wide as too narrow.", "r²SCAN+U can choose the wrong magnetic order, or give one to a crystal that really has none."], "values": {"has_imaginary_modes": false, "highest_frequency_cm-1": 679, "optical_frequencies_at_gamma_cm-1": [109, 143, 146, 149, 162, 168, 181, 183, 185, 187, 196, 206, 218, 227, 234, 269, 275, 282, 293, 307, 312, 318, 320, 321, 324, 327, 340, 349, 355, 360, 371, 372, 379, 407, 409, 411, 419, 447, 457, 475, 480, 488, 489, 494, 513, 513, 524, 528, 536, 539, 547, 562, 576, 583, 586, 641, 662], "highest_longitudinal_frequency_at_gamma_cm-1": 672, "frequencies_at_zone_boundary_cm-1": {"q = (1/2, 0, 0)": [81, 83, 94, 95, 127, 133, 150, 151, 165, 165, 174, 190, 196, 201, 210, 219, 245, 249, 260, 273, 282, 286, 293, 296, 313, 316, 327, 341, 341, 347, 351, 354, 360, 372, 378, 379, 395, 403, 429, 439, 443, 473, 478, 484, 487, 487, 505, 511, 513, 524, 527, 529, 538, 548, 569, 582, 586, 662, 675, 676], "q = (1/2, 0, 1/2)": [94, 94, 107, 107, 127, 128, 135, 135, 175, 176, 179, 179, 225, 226, 236, 236, 239, 240, 259, 260, 268, 268, 280, 280, 302, 302, 314, 316, 345, 347, 356, 359, 381, 385, 398, 401, 422, 424, 425, 428, 434, 435, 463, 466, 499, 499, 516, 517, 521, 522, 538, 538, 547, 547, 554, 555, 628, 628, 679, 679], "q = (0, 1/2, 1/2)": [101, 101, 119, 119, 131, 131, 139, 139, 153, 153, 191, 191, 207, 207, 216, 216, 242, 242, 258, 258, 264, 264, 270, 270, 294, 294, 326, 326, 344, 344, 372, 372, 386, 386, 395, 395, 419, 419, 429, 429, 439, 439, 457, 457, 488, 488, 499, 499, 540, 540, 545, 545, 560, 560, 587, 587, 597, 597, 652, 652], "q = (0, 0, 1/2)": [106, 106, 112, 113, 144, 144, 146, 147, 166, 166, 174, 174, 174, 175, 234, 236, 250, 250, 256, 257, 273, 273, 293, 293, 309, 310, 316, 319, 329, 334, 364, 364, 373, 374, 401, 402, 415, 418, 431, 431, 457, 457, 467, 469, 498, 498, 518, 518, 524, 525, 541, 541, 554, 554, 557, 558, 621, 621, 664, 664], "q = (0, 1/2, 0)": [108, 108, 114, 114, 119, 119, 143, 143, 158, 158, 191, 191, 195, 195, 233, 233, 244, 244, 250, 250, 266, 266, 286, 286, 307, 307, 323, 323, 341, 341, 355, 355, 378, 378, 390, 390, 401, 401, 442, 442, 445, 445, 467, 467, 488, 488, 502, 502, 528, 528, 551, 551, 559, 559, 565, 565, 637, 637, 665, 665], "q = (1/2, 1/2, 1/2)": [111, 111, 114, 114, 125, 125, 131, 131, 168, 168, 176, 176, 215, 215, 231, 231, 248, 248, 252, 252, 264, 264, 268, 268, 303, 303, 306, 306, 348, 348, 365, 365, 397, 397, 403, 403, 414, 414, 425, 425, 438, 438, 446, 446, 473, 473, 505, 505, 526, 526, 551, 551, 560, 560, 590, 590, 598, 598, 666, 666], "q = (1/2, 1/2, 0)": [114, 114, 123, 123, 132, 132, 137, 137, 148, 148, 159, 159, 228, 228, 234, 234, 248, 248, 251, 251, 263, 263, 282, 282, 286, 286, 324, 324, 351, 351, 356, 356, 373, 373, 382, 382, 415, 415, 434, 434, 452, 452, 458, 458, 481, 481, 502, 502, 529, 529, 539, 539, 552, 552, 576, 576, 639, 639, 676, 676]}, "dispersion_cm-1": {"(ζ, 0, 0)": {"ζ = 0": [0, 0, 0, 109, 143, 146, 149, 162, 168, 181, 185, 187, 192, 206, 218, 224, 227, 235, 269, 277, 282, 293, 307, 312, 318, 321, 322, 324, 327, 340, 354, 355, 360, 371, 372, 386, 407, 409, 419, 447, 457, 474, 478, 480, 488, 489, 494, 513, 513, 524, 528, 536, 539, 547, 576, 583, 586, 641, 662, 672], "ζ = 1/4*": [43, 49, 78, 108, 130, 141, 142, 159, 168, 172, 183, 187, 201, 203, 209, 228, 235, 239, 266, 274, 282, 292, 296, 304, 314, 320, 325, 328, 336, 345, 355, 357, 360, 363, 375, 390, 400, 405, 421, 442, 453, 474, 476, 482, 487, 490, 497, 512, 513, 526, 528, 532, 538, 548, 572, 583, 585, 653, 667, 675], "ζ = 1/2": [81, 83, 94, 95, 127, 133, 150, 151, 165, 165, 174, 190, 196, 201, 210, 219, 245, 249, 260, 273, 282, 286, 293, 296, 313, 316, 327, 341, 341, 347, 351, 354, 360, 372, 378, 379, 395, 403, 429, 439, 443, 473, 478, 484, 487, 487, 505, 511, 513, 524, 527, 529, 538, 548, 569, 582, 586, 662, 675, 676]}, "(0, ζ, 0)": {"ζ = 0": [0, 0, 0, 109, 143, 146, 149, 162, 168, 181, 183, 186, 187, 196, 218, 227, 234, 236, 269, 275, 282, 303, 312, 313, 318, 320, 321, 324, 331, 349, 349, 355, 361, 371, 372, 379, 407, 411, 411, 422, 447, 475, 480, 487, 489, 494, 512, 513, 519, 528, 536, 536, 539, 559, 562, 576, 583, 641, 661, 662], "ζ = 1/4*": [58, 63, 111, 120, 125, 145, 146, 154, 156, 160, 172, 187, 200, 205, 212, 224, 243, 246, 249, 263, 278, 294, 295, 305, 311, 313, 320, 324, 336, 347, 354, 356, 368, 377, 382, 383, 401, 408, 420, 426, 448, 466, 471, 482, 483, 500, 502, 507, 517, 541, 544, 545, 545, 556, 560, 572, 608, 648, 659, 666], "ζ = 1/2": [108, 108, 114, 114, 119, 119, 143, 143, 158, 158, 191, 191, 195, 195, 233, 233, 244, 244, 250, 250, 266, 266, 286, 286, 307, 307, 323, 323, 341, 341, 355, 355, 378, 378, 390, 390, 401, 401, 442, 442, 445, 445, 467, 467, 488, 488, 502, 502, 528, 528, 551, 551, 559, 559, 565, 565, 637, 637, 665, 665]}, "(0, 0, ζ)": {"ζ = 0": [0, 0, 0, 109, 144, 146, 149, 162, 168, 181, 183, 185, 187, 196, 206, 218, 227, 243, 269, 282, 284, 293, 307, 313, 318, 321, 324, 327, 327, 340, 349, 355, 360, 371, 372, 402, 407, 409, 419, 445, 447, 457, 480, 488, 489, 494, 503, 513, 519, 524, 528, 539, 547, 558, 568, 583, 586, 633, 641, 662], "ζ = 1/4*": [60, 64, 99, 115, 133, 148, 149, 158, 164, 164, 178, 182, 182, 199, 219, 223, 234, 234, 271, 272, 275, 293, 301, 304, 309, 311, 320, 326, 328, 345, 357, 357, 366, 371, 384, 407, 408, 414, 414, 445, 452, 460, 476, 477, 484, 501, 515, 516, 523, 528, 529, 536, 551, 554, 562, 572, 602, 631, 650, 666], "ζ = 1/2": [106, 106, 112, 113, 144, 144, 146, 147, 166, 166, 174, 174, 174, 175, 234, 236, 250, 250, 256, 257, 273, 273, 293, 293, 309, 310, 316, 319, 329, 334, 364, 364, 373, 374, 401, 402, 415, 418, 431, 431, 457, 457, 467, 469, 498, 498, 518, 518, 524, 525, 541, 541, 554, 554, 557, 558, 621, 621, 664, 664]}}, "density_of_states": {"bin_width_cm-1": 40, "percent_of_modes": [0, 1, 5, 9, 6, 7, 9, 8, 6, 8, 7, 7, 7, 10, 4, 2, 4]}, "mean_frequency_cm-1": 355, "mean_frequency_by_element_cm-1": {"Y": 183, "Mn": 298, "Cr": 318, "O": 427}, "debye_temperature_of_the_mean_frequency_K": 680, "widest_gap_cm-1": 0, "zero_point_energy_meV_per_atom": 65.9, "vibrational_free_energy_meV_per_atom": {"50 K": 66, "100 K": 65, "200 K": 57, "298 K": 43, "600 K": -39, "1000 K": -203}, "vibrational_entropy_J_per_K_mol_atoms": {"50 K": 0.7, "100 K": 3.5, "200 K": 11.0, "298 K": 17.9, "600 K": 33.0, "1000 K": 45.2}, "isochoric_heat_capacity_J_per_K_mol_atoms": {"50 K": 2.0, "100 K": 6.8, "200 K": 15.0, "298 K": 19.3, "600 K": 23.3, "1000 K": 24.3}, "isochoric_specific_heat_at_298_K_J_per_g_K": 0.506, "mean_on_site_force_constant_N_per_m": {"Y": 217, "Mn": 346, "Cr": 353, "O": 190}, "rms_displacement_along_one_axis_at_298_K_Å": {"Y": 0.065, "Mn": 0.059, "Cr": 0.055, "O": 0.073}, "rms_displacement_along_one_axis_at_0_K_Å": {"Y": 0.035, "Mn": 0.036, "Cr": 0.035, "O": 0.054}, "rms_displacement_by_axis_at_298_K_Å": {"Y": {"a": 0.068, "b": 0.066, "c": 0.061}, "Mn": {"a": 0.058, "b": 0.057, "c": 0.061}, "Cr": {"a": 0.054, "b": 0.055, "c": 0.056}, "O": {"a": 0.075, "b": 0.072, "c": 0.073}}}, "structure": {"cell": {"a": 7.511, "b": 5.257, "c": 5.641, "beta": 90.42}, "sites": [["Y", "4e", 0.2503, 0.0184, 0.4263], ["Mn", "2a", 0, 0, 0], ["Cr", "2b", 0.5, 0, 0], ["O", "4e", 0.0549, 0.203, 0.6792], ["O", "4e", 0.2506, 0.6108, 0.5373], ["O", "4e", 0.4448, 0.193, 0.698]], "relaxed_in": "r²SCAN+U (U = 1.7 eV on Mn and 1 eV on Cr)", "starting_structure": "a calculated one from the Materials Project"}, "ground_state": {"method": "r²SCAN+U", "program": "dft", "energy_above_hull_meV_per_atom": 9, "magnetic_order": "antiferromagnetic"}, "notes_on_the_results": {"notes": ["The zone's boundary is listed only where a wave doubles the cell. The softest mode there has 54% of its kinetic energy on Y, 23% on O and 23% on Cr, and moves the atoms mostly along b.", "The spectrum has no gap wider than 6 cm⁻¹.", "The forces are those of its calculated antiferromagnetic order at 0 K."]}, "run_times": {"this_property": ["r²SCAN+U single point, 271 runs (spin-polarised): from 47 s (40 atoms, 64 k-points) to 2.8 min (80 atoms, 32 k-points) on 16 vCPUs (AMD EPYC), summing to 7.7 h.", "PBEsol+U single point, 3 runs (40 atoms, spin-polarised): from 21 s (24 k-points) to 74 s (100 k-points) on 16 vCPUs, summing to 2.0 min.", "PBEsol+U search for the lowest filling of the orbitals (40 atoms, 9 k-points, spin-polarised, light settings): 47 s on 4 vCPUs (AMD EPYC).", "PBEsol+U relaxation (40 atoms, 24 k-points, spin-polarised, 7 steps): 54 s on 16 vCPUs (AMD EPYC).", "PBEsol+U single point with band energies, 2 runs (40 atoms, 100 k-points, spin-polarised): 90 s (bands at 34 k-points) and 2.1 min (bands at 57 k-points) on 16 vCPUs (AMD EPYC).", "PBEsol+U DFPT permittivity and Born charges with their ground state (40 atoms, 60 k-points, 320-point k-mesh for the field's response in a reduced basis, spin-polarised): 16 min on 32 vCPUs (Intel Xeon).", "phonopy, phonon spectrum and thermal properties from given force constants (20 atoms): 13 s on 4 vCPUs (Intel Xeon).", "phonopy, phonon density of states from given force constants (20 atoms): 4 s on 4 vCPUs (Intel Xeon).", "phonopy, phonon dispersion from given force constants (20 atoms): 2 s on 4 vCPUs (Intel Xeon).", "Together these used 133 vCPU-hours."]}}